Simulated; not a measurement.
{"formula": "Hg3In2S6", "space_group": "R3", "property": "electric field gradients and quadrupole couplings", "method": {"name": "r²SCAN+rVV10", "program": "dft", "known_error": "These runs use's own PAW data, which differ from the ground state's."}, "notes": ["The gradients are for atoms at rest. Vzz is the tensor's principal value of largest size. A coupling is the size of eQVzz/h, for the isotope's tabulated quadrupole moment Q (Stone, IAEA, INDC(NDS)-0833, 2021). A site's number counts its element's sites in the structure's order.", "Spin–orbit coupling is left out, which can move the gradients at and beside Hg and In. In our tests it moved some heavy elements' by next to nothing, and Bi's in Bi₂Se₃ by over half.", "We haven't compared a gradient at Hg with measurement, so the known error doesn't cover it.", "The remaining notes are on the crystal's structure and ground state.", "Without spin–orbit coupling, a narrow gap in r²SCAN+rVV10 of a compound of Sb, Te, Hg or Tl can be too wide as well as too narrow."], "values": {"sites": {"Hg": {"Vzz_1e21_V_per_m2": -19.8, "asymmetry": 0.41, "Vzz_axis": "at 13° to its shortest bond (to S)", "isotope": "201Hg", "quadrupole_coupling_size_MHz": 185, "highest_NQR_line_MHz": 95.2}, "In1": {"Vzz_1e21_V_per_m2": -0.55, "asymmetry": 0.0, "isotope": "115In", "quadrupole_coupling_size_MHz": 10.3, "highest_NQR_line_MHz": 1.71}, "In2": {"Vzz_1e21_V_per_m2": -0.53, "asymmetry": 0.0, "isotope": "115In", "quadrupole_coupling_size_MHz": 9.91, "highest_NQR_line_MHz": 1.65}, "S1": {"Vzz_1e21_V_per_m2": 3.97, "asymmetry": 0.0, "isotope": "33S", "quadrupole_coupling_size_MHz": 6.67, "highest_NQR_line_MHz": 3.33}, "S2": {"Vzz_1e21_V_per_m2": 4.33, "asymmetry": 0.0, "isotope": "33S", "quadrupole_coupling_size_MHz": 7.26, "highest_NQR_line_MHz": 3.63}, "S3": {"Vzz_1e21_V_per_m2": -1.51, "asymmetry": 0.0, "isotope": "33S", "quadrupole_coupling_size_MHz": 2.53, "highest_NQR_line_MHz": 1.26}, "S4": {"Vzz_1e21_V_per_m2": -8.28, "asymmetry": 0.3, "isotope": "33S", "quadrupole_coupling_size_MHz": 13.9, "highest_NQR_line_MHz": 7.05}}}, "structure": {"cell": {"a": 7.04, "c": 19.76}, "sites": [["Hg", "9b", 0.0015, 0.2987, 0], ["In", "3a", 0, 0, 0.1669], ["In", "3a", 0, 0, 0.4985], ["S", "3a", 0, 0, 0.2916], ["S", "3a", 0, 0, 0.6238], ["S", "3a", 0, 0, 0.9342], ["S", "9b", 0.0013, 0.3271, 0.7939]], "relaxed_in": "r²SCAN+rVV10", "starting_structure": "a calculated one, made by putting other elements into a structure from the Materials Project or the Crystallography Open Database and relaxing it with the learned potential PET-OMat"}, "ground_state": {"method": "r²SCAN+rVV10", "program": "dft", "energy_above_hull_meV_per_atom": 66, "magnetic_order": "none"}, "run_times": {"this_property": ["r²SCAN+rVV10 single point with electric field gradients (11 atoms, 162 k-points): 35 s on 4 vCPUs (Intel Xeon)."]}}